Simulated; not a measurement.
{"formula": "Na2Er2HfS6", "space_group": "C2/m", "property": "band gap", "method": {"name": "HSE06, without phonons or spin–orbit coupling, but for the values that name the coupling", "program": "our DFT code", "known_error": "In our tests on six semiconductors with 4f electrons in the core, HSE06's gap was narrower than the measured one, mostly an edge of absorption, by 0.35 eV on average and by up to 0.6."}, "notes": ["HSE06's band edges were sought on its k-mesh, at points where the ground state's bands lie at or near their edges, and where its own levels pointed to a narrower gap. So a place that symmetry doesn't fix is usually taken from those bands, and is only rough.", "Real 4f levels can lie within the gap, and absorb light below it.", "Coordinates of k are in the reciprocal axes of the conventional cell.", "The remaining notes are on the crystal's structure and ground state.", "Er is calculated as trivalent, with its 4f electrons held in the core, so their moment and levels are left out. Its PAW file is pslibrary's, regenerated with an added f projector that was set by agreement with VASP.", "The ground state's values with spin–orbit coupling are our DFT code's without it, plus the changes that VASP finds in r²SCAN, since our DFT code can't add it with our PAW files that hold 4f electrons in the core."], "values": {"band_gap_eV": 2.89, "gap_type": "indirect", "valence_top_at": "Γ", "conduction_bottom_at": "zone-boundary point k = (0, 1, 0)", "least_direct_gap_eV": 3.29, "least_direct_gap_at": "near k = (0, 0.86, 0)", "band_gap_with_spin_orbit_eV": 2.83, "least_direct_gap_with_spin_orbit_eV": 3.27}, "structure": {"cell": {"a": 6.694, "b": 11.484, "c": 7.034, "beta": 108.49}, "sites": [["Na", "4g", 0, 0.1692, 0], ["Er", "4h", 0, 0.334, 0.5], ["Hf", "2c", 0, 0, 0.5], ["S", "4i", 0.2414, 0, 0.2821], ["S", "8j", 0.2316, 0.1599, 0.7189]], "relaxed_in": "r²SCAN", "starting_structure": "a calculated one from the Alexandria database"}, "ground_state": {"method": "r²SCAN", "program": "our DFT code", "energy_above_hull_meV_per_atom": 7, "band_gap_eV": 2.35, "band_gap_with_spin_orbit_eV": 2.29, "magnetic_order_without_4f_moments": "none"}, "notes_on_the_results": {"notes": ["The gap with spin–orbit coupling is HSE06's, less the 0.06 eV that the coupling takes from the gap in VASP's r²SCAN on this structure. That is only an estimate. The least direct gap with it is estimated in the same way. The coupling can't be added in our DFT code, since our PAW files with 4f electrons in the core are only scalar-relativistic."]}, "run_times": {"this_property": ["Our DFT code, HSE06 single point with band energies (11 atoms, 36 k-points, bands at 5 k-points): 2.0 min on 16 vCPUs (Intel Xeon)."]}}